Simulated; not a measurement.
{"formula": "BaHoIO6", "space_group": "P312", "property": "refractive index and optical absorption", "method": {"name": "r²SCAN by independent particles, moved to HSE06's gap, without excitons, local fields, phonons or spin–orbit coupling", "program": "our DFT code", "known_error": "We have no test with 4f electrons held in the core, and in our tests on 54 other crystals with direct gaps over 1.2 eV, it missed the refractive index measured below the gap by 3% on average."}, "notes": ["If p, d or f levels of I form a band edge, spin–orbit coupling mixes them, which can brighten a weak or forbidden transition, though not one that parity forbids. The 4f electrons of Ho are held in the core, so every transition from or to them is missing, and the real crystal can absorb light below these onsets.", "The remaining notes are on the crystal's structure and ground state.", "Ho is calculated as trivalent, with its 4f electrons held in the core, so their moment and levels are left out. Its PAW file is pslibrary's, regenerated with an added f projector that was set by agreement with VASP.", "The gap in r²SCAN is usually too narrow, but the 4f levels that are left out, above all Pr's and Tb's, can really lie inside a wide gap, and make the real one narrower still.", "The ground state's values with spin–orbit coupling are our DFT code's without it, plus the changes that VASP finds in r²SCAN, since our DFT code can't add it with our PAW files that hold 4f electrons in the core."], "structure": {"cell": {"a": 5.603, "c": 5.551}, "sites": [["Ba", "1a", 0, 0, 0], ["Ho", "1d", "1/3", "2/3", 0.5], ["I", "1f", "2/3", "1/3", 0.5], ["O", "6l", 0.4013, 0.047, 0.6947]], "relaxed_in": "r²SCAN", "starting_structure": "a calculated one from the Alexandria database"}, "values": {"refractive_index_at_long_wavelengths": 1.77, "electronic_permittivity": 3.14, "refractive_index_at_589_nm": 1.8, "refractive_index_at_589_nm_by_polarisation": {"across c": 1.81, "along c": 1.76}, "birefringence_at_long_wavelengths": 0.052, "birefringence_at_589_nm": 0.056, "abbe_number": 43, "onset_of_direct_absorption_at_1_per_μm_eV": 4.99, "onset_above_band_gap_eV": 0.86, "onset_of_direct_absorption_at_10_per_μm_eV": 5.4, "direct_absorption_at_589_nm_per_μm": 0, "efficiency_of_an_ideal_solar_cell_0.5_μm_thick_by_direct_absorption_percent": 0.0}, "ground_state": {"method": "r²SCAN", "program": "our DFT code", "energy_above_hull_meV_per_atom": 0, "magnetic_order_without_4f_moments": "none"}, "notes_on_the_results": {"notes": ["Every transition is moved up by 1.14 eV, which makes the least direct gap 4.13 eV, as in HSE06. That is also its band gap.", "The transition across r²SCAN's least direct gap, at Γ, is weak: its Kane energy 2|p|²/m is 0.03 eV, as a mean over polarisations (0.00 across c and 0.08 along c). The first transition at that point whose mean Kane energy is 1 eV or more lies 1.25 eV higher.", "Direct absorption that is under 1 per μm, but can still matter in a thick piece, begins at the least direct gap of 4.13 eV.", "Up to 11 eV, the mean ε₂, smoothed by 0.1 eV, has peaks of 1.6 at 6.0 eV, 0.65 at 7.6 eV and 7.6 at 10.6 eV.", "The onsets share the error of HSE06's gap. In our tests on crystals other than halides to which it gave 4 to 6 eV, HSE06 missed 14 measured band gaps by 0.4 eV on average, nearly always too narrow, and 28 edges of absorption by as much, either way."]}, "run_times": {"this_property": ["Our DFT code, HSE06 single point (9 atoms, 4×4×4 k-mesh): 34 s on 16 vCPUs (Intel Xeon).", "Our DFT code, r²SCAN single point with independent-particle optics (9 atoms, 5×5×5 k-mesh, 79 bands, k·p interpolation between the k-points): 36 s on 4 vCPUs (Intel Xeon).", "Our DFT code, r²SCAN single point with independent-particle optics (9 atoms, 5×5×5 k-mesh, 1 k-point for the optics, 26 empty bands): 15 s on 4 vCPUs (Intel Xeon).", "Together these used 12 vCPU-minutes."]}}